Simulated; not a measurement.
{"formula": "SrHf(BO3)2", "space_group": "R-3", "property": "band gap under pressure", "method": {"name": "r²SCAN, from cells of slightly less and more volume with the shape and atoms relaxed, at 0 K", "program": "dft", "known_error": "In our tests of r²SCAN on nine mostly stiff crystals without moments, the gap's dE/d ln V was on average 1.0 eV from the measured one and its dE/dP 7 meV per GPa, though a soft crystal's error per GPa can be many times that."}, "notes": ["The slopes leave out spin–orbit coupling, which can change them.", "The remaining notes are on the crystal's structure and ground state.", "The gap in r²SCAN is typically 20 to 30% too narrow, by our tests."], "caution": "Some of these results are doubtful; see the notes after them.", "structure": {"cell": {"a": 5.033, "c": 16.597}, "sites": [["Sr", "3a", 0, 0, 0], ["Hf", "3b", 0, 0, 0.5], ["B", "6c", 0, 0, 0.2395], ["O", "18f", 0.0361, 0.4272, 0.9075]], "relaxed_in": "r²SCAN", "starting_structure": "a calculated one, made by putting other elements into a structure from the Materials Project or the Crystallography Open Database and relaxing it with the learned potential PET-OMat"}, "values": {"gap_slope_with_pressure_meV_per_GPa": null, "gap_slope_with_log_volume_eV": null, "least_direct_gap_slope_with_log_volume_eV": -2.05, "hydrostatic_bulk_modulus_GPa": 104}, "ground_state": {"method": "r²SCAN", "program": "dft", "energy_above_hull_meV_per_atom": 0, "band_gap_eV": 5.87, "band_gap_with_spin_orbit_eV": 5.84, "magnetic_order": "none"}, "notes_on_the_results": {"notes": ["With 2% less and more volume (steps of 0.02 in ln V), and the shape and atoms relaxed, the pressure changes by +2.17 and −1.98 GPa, which is a bulk modulus of 104 GPa. Each 1% of volume changes a by 0.15% and c by 0.70%.", "The r²SCAN gap changes by +23 meV when squeezed and by −35 meV when stretched. Those make no single slope, as the bottom of the conduction bands moves to another k-point when stretched. The squeezed side alone gives a dE/d ln V of −1.14 eV and the stretched side −1.75, and neither counts as a result.", "The least direct gap changes by +40 meV when squeezed and by −42 meV when stretched, so its dE/d ln V is −2.05 eV and its dE/dP is 19.8 meV per GPa."]}, "run_times": {"this_property": ["r²SCAN relaxation in a fixed cell, 5 runs (10 atoms, 320 k-points): from 5 s (1 step) to 12 s (5 steps) on 16 vCPUs (AMD EPYC), summing to 38 s.", "r²SCAN single point with band energies, 3 runs (10 atoms, 81 k-points): from 8 s to 9 s (both of those: bands at 51 k-points) on 4 vCPUs (AMD EPYC), summing to 25 s.", "Together these used 12 vCPU-minutes."]}}